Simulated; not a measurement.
{"material": "amorphous Zn₄₃Al₃₃Sn₂₄ oxide", "family": "amorphous oxide semiconductors", "design": {"base": "Zn", "second": "Al", "second_percent": 33, "third": "Sn", "third_percent": 24, "fourth": null, "fourth_percent": 0}, "nominal_atomic_percent": {"Al": 13.72, "O": 58.42, "Sn": 9.98, "Zn": 17.88}, "method": "One cell of this glass, which learned potentials quenched from the melt and DFT then relaxed. One cell's values scatter about the glass's. Springs kept the hot anions from pairing. So fast a quench leaves more disorder than a real glass has, and the composition may really crystallise or unmix. VASP then calculated the cells in r²SCAN+rVV10 at one k-point, without spin. A cell counts as relaxed if no force is over 0.15 eV/Å. A learned potential proposes how the ions follow a strain or a field, and directions in which it slides are pinned. That can leave one cell's modulus a fifth too high. The moduli are Voigt's averages, an upper bound. Neighbours are counted within 1.32 times the cation's usual distance to its three nearest anions, and their means are over the cations. The mean bond length averages each kind of bond's median. The formation energy is from the elements' crystals and molecules, whose runs had their own cutoff and k-meshes, with no correction. The electrons' responses are plain r²SCAN's. The spectrum is of independent electrons on a finer mesh, with the empty bands raised by HSE06's shift. Tauc's line is fitted where α is 30,000 to 200,000 per cm, and no gap is given where it ends well below the cells' lowest transitions. The index is at 633 nm, from ε∞ in a finite field, with that spectrum's dispersion.", "check_against_measurements": {"summary": "Against measurements on dense films and bulk glasses of oxides and oxynitrides, this method's mean error, and its root-mean-square error in a change, were: density 1% low and 5% (45 cases); Young's modulus 18% low and 21% (29 cases); index 1% high and 3% (34 cases); dielectric constant κ 3% low and 37% (76 cases); Tauc gap 13% low and 23% (31 cases, and 1 with no value). Over amorphous materials of all sorts, they were 1% high and 2% for 50 bond lengths, and 1% high and 13% for 53 coordination numbers. No formation energy or thermal conductivity was compared.", "properties": {"density": {"bar": "met", "least_change_taken_as_resolved": "12%"}, "Young's modulus": {"bar": "missed, with an error in a change of 21% (23% among films), against a bar of 11% and 64% for predicting no change", "least_change_taken_as_resolved": "26%"}, "refractive index": {"bar": "missed, with an error in a change of 4.1% among films, against a bar of 3.5% and 19% for predicting no change", "least_change_taken_as_resolved": "7%"}, "dielectric constant κ": {"bar": "missed, with an error in a change of 37% (45% among films), against a bar of 15% and 90% for predicting no change", "least_change_taken_as_resolved": "57%"}, "mean bond length": {"bar": "missed, with an error in a change of 2.7% among films, against a bar of 2% and 22% for predicting no change", "least_change_taken_as_resolved": "4%"}, "mean coordination number": {"bar": "missed, with an error in a change of 13% (15% among films), against a bar of 10% and 69% for predicting no change", "least_change_taken_as_resolved": "17%"}}}, "atoms_in_the_cell": {"Al": 14, "O": 59, "Sn": 10, "Zn": 18}, "density_g_per_cm3": 4.719, "youngs_modulus_gpa": 97.916, "mean_coordination": 4.548, "mean_bond_length_angstrom": 1.944, "formation_energy_ev_per_atom": -2.16, "bulk_modulus_gpa": 101.915, "shear_modulus_gpa": 36.539, "failures": [], "structure_from_the_learned_potential": {"cubic_cell_side_angstrom": 10.934, "positions_angstrom": {"Al": [[10.89, 5.952, 3.731], [5.263, 1.89, 8.745], [5.269, 2.987, 1.266], [2.642, 4.836, 3.271], [3.0, 10.671, 9.024], [10.041, 6.039, 9.266], [6.205, 9.81, 9.077], [0.508, 3.013, 4.543], [8.128, 7.068, 4.422], [6.141, 0.932, 2.385], [8.138, 9.468, 2.426], [4.752, 4.8, 7.764], [8.717, 1.243, 4.291], [5.593, 5.771, 3.084]], "O": [[8.143, 0.127, 5.597], [4.451, 1.639, 2.012], [10.779, 5.734, 1.981], [3.763, 1.206, 9.597], [8.797, 1.302, 8.171], [5.397, 0.351, 3.938], [6.323, 4.59, 6.997], [8.744, 8.451, 1.137], [4.111, 3.264, 8.327], [1.121, 2.147, 8.902], [4.984, 7.232, 7.011], [2.139, 7.857, 8.151], [10.882, 5.986, 7.709], [0.104, 7.018, 10.49], [4.882, 5.879, 9.214], [10.496, 4.512, 4.591], [10.472, 1.636, 4.073], [1.479, 3.098, 0.546], [9.639, 1.79, 10.746], [4.465, 9.681, 8.632], [5.878, 1.618, 7.077], [10.544, 9.382, 8.219], [3.757, 9.154, 2.305], [9.289, 10.604, 3.095], [6.608, 1.923, 0.835], [1.725, 6.2, 4.01], [7.931, 7.156, 6.151], [9.777, 7.248, 3.886], [5.812, 4.106, 2.438], [6.533, 10.139, 1.915], [7.36, 8.562, 3.758], [5.359, 6.54, 1.445], [1.242, 0.579, 2.009], [0.792, 2.951, 6.253], [8.401, 6.597, 9.209], [10.769, 10.095, 5.687], [2.549, 8.349, 5.356], [2.287, 5.068, 9.809], [4.147, 5.139, 4.119], [6.292, 0.497, 9.581], [3.462, 7.622, 10.68], [2.211, 0.229, 4.419], [2.335, 10.774, 7.37], [1.94, 3.257, 3.533], [5.193, 9.574, 5.715], [7.418, 9.525, 7.851], [3.25, 5.334, 6.87], [0.834, 8.931, 2.48], [7.234, 5.685, 3.801], [8.21, 2.797, 5.311], [10.32, 4.532, 10.142], [4.972, 7.377, 4.001], [2.61, 5.43, 1.583], [9.011, 4.068, 7.8], [4.296, 3.712, 0.044], [6.736, 2.968, 9.154], [7.512, 1.774, 3.152], [6.143, 8.508, 10.234], [1.956, 10.01, 10.261]], "Sn": [[5.413, 9.306, 3.645], [4.043, 5.707, 0.154], [9.185, 10.399, 7.178], [7.516, 2.87, 7.169], [4.063, 7.712, 8.754], [3.723, 6.679, 5.463], [2.696, 2.968, 9.816], [7.797, 1.646, 10.205], [0.312, 10.639, 3.728], [0.867, 5.066, 0.433]], "Zn": [[1.066, 9.044, 6.812], [7.851, 7.71, 10.585], [10.257, 2.876, 9.066], [6.184, 0.382, 5.705], [10.404, 7.674, 1.655], [0.814, 8.586, 9.609], [2.852, 1.485, 3.027], [2.302, 8.086, 3.389], [1.778, 5.862, 8.011], [7.724, 5.857, 7.553], [2.169, 9.945, 1.228], [6.527, 8.363, 6.518], [1.445, 1.476, 7.088], [0.24, 1.641, 0.845], [3.319, 10.217, 5.699], [4.955, 8.434, 0.866], [10.433, 4.482, 6.553], [7.326, 3.691, 3.749]]}}, "structure_relaxed_by_dft": {"cubic_cell_side_angstrom": 10.905, "positions_angstrom": {"Al": [[10.865, 5.949, 3.724], [5.247, 1.89, 8.727], [5.257, 2.978, 1.254], [2.65, 4.814, 3.264], [2.991, 10.657, 9.006], [10.007, 6.022, 9.243], [6.19, 9.786, 9.036], [0.496, 3.007, 4.532], [8.119, 7.052, 4.416], [6.112, 0.92, 2.367], [8.106, 9.436, 2.417], [4.733, 4.79, 7.733], [8.688, 1.23, 4.275], [5.588, 5.765, 3.082]], "O": [[8.114, 0.112, 5.573], [4.431, 1.635, 1.997], [10.762, 5.725, 1.978], [3.766, 1.207, 9.598], [8.787, 1.298, 8.137], [5.368, 0.347, 3.922], [6.297, 4.573, 6.961], [8.715, 8.44, 1.117], [4.095, 3.256, 8.302], [1.129, 2.127, 8.886], [4.973, 7.196, 6.991], [2.141, 7.833, 8.131], [10.841, 5.996, 7.682], [0.101, 7.001, 10.466], [4.87, 5.861, 9.187], [10.455, 4.506, 4.571], [10.438, 1.625, 4.071], [1.491, 3.091, 0.557], [9.617, 1.777, 10.719], [4.451, 9.671, 8.596], [5.856, 1.615, 7.062], [10.504, 9.344, 8.201], [3.736, 9.125, 2.31], [9.253, 10.577, 3.08], [6.593, 1.912, 0.833], [1.73, 6.179, 4.007], [7.938, 7.142, 6.144], [9.763, 7.253, 3.88], [5.797, 4.109, 2.412], [6.492, 10.09, 1.897], [7.332, 8.534, 3.746], [5.374, 6.548, 1.446], [1.247, 0.58, 2.007], [0.768, 2.95, 6.246], [8.36, 6.553, 9.197], [10.739, 10.061, 5.666], [2.53, 8.322, 5.349], [2.283, 5.064, 9.789], [4.151, 5.114, 4.116], [6.281, 0.495, 9.554], [3.455, 7.611, 10.662], [2.198, 0.234, 4.421], [2.329, 10.748, 7.356], [1.931, 3.247, 3.531], [5.17, 9.546, 5.71], [7.415, 9.493, 7.83], [3.226, 5.306, 6.847], [0.827, 8.904, 2.464], [7.226, 5.67, 3.799], [8.19, 2.784, 5.289], [10.306, 4.511, 10.109], [4.954, 7.35, 3.996], [2.624, 5.422, 1.586], [8.983, 4.061, 7.781], [4.297, 3.713, 0.034], [6.722, 2.966, 9.137], [7.472, 1.757, 3.147], [6.109, 8.471, 10.178], [1.952, 9.99, 10.239]], "Sn": [[5.384, 9.275, 3.646], [4.059, 5.706, 0.163], [9.167, 10.365, 7.145], [7.496, 2.866, 7.142], [4.063, 7.701, 8.737], [3.701, 6.656, 5.451], [2.692, 2.97, 9.792], [7.778, 1.638, 10.179], [0.309, 10.608, 3.71], [0.872, 5.055, 0.433]], "Zn": [[1.052, 8.986, 6.789], [7.81, 7.67, 10.562], [10.232, 2.854, 9.017], [6.156, 0.386, 5.689], [10.385, 7.662, 1.613], [0.81, 8.569, 9.576], [2.848, 1.477, 3.029], [2.294, 8.057, 3.371], [1.766, 5.838, 8.001], [7.684, 5.841, 7.537], [2.173, 9.92, 1.227], [6.513, 8.334, 6.495], [1.432, 1.467, 7.06], [0.259, 1.622, 0.818], [3.299, 10.189, 5.702], [4.955, 8.444, 0.866], [10.387, 4.489, 6.527], [7.294, 3.673, 3.732]]}}, "run_times": ["melt and quench on the learned potential PET-MAD-S 1.6 (with VASP's single points, to correct its pressure), 6 runs (101 atoms): 2,052 to 4,662 s each on 16 vCPUs (AMD EPYC, Intel Xeon).", "r²SCAN+rVV10 relaxation in VASP, 6 runs (101 atoms): 604 to 1,335 s each on 16 vCPUs (AMD EPYC, Intel Xeon).", "r²SCAN response to a field in VASP, 4 runs (101 atoms): 1,795 to 3,575 s each on 16 vCPUs (AMD EPYC).", "r²SCAN+rVV10 force constants in VASP, 4 runs (101 atoms): 1,568 to 2,529 s each on 16 vCPUs (AMD EPYC, Intel Xeon).", "r²SCAN+rVV10 elastic constants in VASP, with no result: 2,791 s on 16 vCPUs (AMD EPYC).", "HSE06 levels in VASP, 4 runs (101 atoms): 233 to 358 s each on 16 vCPUs (AMD EPYC, Intel Xeon).", "r²SCAN optical spectrum in VASP, 4 runs (101 atoms): 992 to 1,572 s each on 16 vCPUs (AMD EPYC, Intel Xeon).", "r²SCAN+rVV10 elastic constants in VASP, 5 runs (101 atoms): 2,505 to 3,167 s each on 16 vCPUs (AMD EPYC).", "r²SCAN response to a field in VASP (again, by damped steps, as the Born charges had missed their sum rule) (101 atoms): 4,032 s on 16 vCPUs (Intel Xeon)."]}